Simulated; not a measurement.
{"formula": "GaAlF6", "space_group": "R-3", "property": "electric field gradients and quadrupole couplings", "method": {"name": "r²SCAN", "program": "dft", "known_error": "In our tests on 74 crystals, 83 quadrupole couplings of various elements lay typically 10% from the measured ones, and within 25% four times in five, though small ones can be far off."}, "notes": ["The gradients are for atoms at rest. Vzz is the tensor's principal value of largest size. A coupling is the size of eQVzz/h, for the isotope's tabulated quadrupole moment Q (Stone, IAEA, INDC(NDS)-0833, 2021).", "The remaining notes are on the crystal's structure and ground state.", "The gap of a halide in r²SCAN is typically 25 to 35% too narrow, by our tests."], "structure": {"cell": {"a": 4.903, "c": 12.792}, "sites": [["Ga", "3a", 0, 0, 0], ["Al", "3b", 0, 0, 0.5], ["F", "18f", 0.0082, 0.3986, 0.2481]], "relaxed_in": "r²SCAN", "starting_structure": "a calculated one from the Alexandria database"}, "values": {"sites": {"Ga": {"Vzz_1e21_V_per_m2": -0.37, "asymmetry": 0.0, "isotope": "69Ga", "quadrupole_coupling_size_MHz": 1.54, "highest_NQR_line_MHz": 0.768}, "Al": {"Vzz_1e21_V_per_m2": -0.112, "asymmetry": 0.0, "Vzz_axis": "along c", "isotope": "27Al", "quadrupole_coupling_size_MHz": 0.396, "highest_NQR_line_MHz": 0.119}, "F": {"Vzz_1e21_V_per_m2": 13.3, "asymmetry": 0.18}}}, "ground_state": {"method": "r²SCAN", "program": "dft", "energy_above_hull_meV_per_atom": 4, "magnetic_order": "none"}, "notes_on_the_results": {"notes": ["By Löwdin's projections, Al's p orbital along the axis of Vzz holds 0.35 electrons, and the two across it 0.35 each on average. These counts move charge from anions to cations, so they compare only between sites with like neighbours, and to about 0.03 electron. In our tests an imbalance of under 0.2 electron followed the gradient poorly."]}, "run_times": {"this_property": ["r²SCAN single point with electric field gradients (8 atoms, 432 k-points): 11 s on 4 vCPUs (Intel Xeon).", "r²SCAN single point (8 atoms, 432 k-points): 13 s on 4 vCPUs (Intel Xeon).", "Together these used 96 vCPU-seconds."]}}